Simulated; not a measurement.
{"step": "SiICH2CHCH2* → CH2CHCH2* + SiI*", "face": "δ-Ni₂Si(100)", "about": "Part of a network of reactions for the thermal atomic layer deposition of Ni2Si on itself. The slab was cut from the crystal at rev-vdW-DF2's lattice (a = 5.016, b = 3.715, c = 7.040 Å), and is 6.9 Å thick, with its lowest 44% of atoms held and Ni outermost. In rev-vdW-DF2 it had the lowest surface energy, by only 1 to 3%, of 57 endings of 9 low-index faces that aren't polar, each in its smallest cell, at chemical potentials midway between those of the film's equilibria with its two neighbouring solids. In rev-vdW-DF2's tests of this slab with Cl, CO and an adatom, a finer k-mesh than the energies' moved an energy of adsorption by up to 0.007 eV (0.5%), a wider cell (where the site was the same) by 0.009 eV (0.7%), and more held layers by 0.07 eV (5.0%), where the percentages are of those energies' mean size. The film is taken to be this form of the crystal, though it may grow in another, or be amorphous.", "method": "Plane-wave PAW DFT in our DFT code. rev-vdW-DF2 made the structures and vibrations, from starts that learned potentials proposed, and r²SCAN+rVV10, optB88-vdW and RPBE are single points on those structures. optB88-vdW is close kin to rev-vdW-DF2, so their agreement shows little, and RPBE has no dispersion, so it binds large fragments too weakly. A star marks what is adsorbed. Each fragment is alone in its cell on a clean face, where a film that grows is crowded and rough. Energies are electronic, with no zero-point energy unless they say so. The slab is Ni48Si24, with its lowest 32 atoms held, in a cell of 1.05 nm² by 22.5 Å, with a dipole correction. Its k-mesh is 2×2 shifted for structures and 3×3 for energies, which are extrapolated from a Gaussian smearing of 0.2 eV. Each energy had a search for lower electronic states. rev-vdW-DF2's also tested for a magnet, and the other methods have spin only where it found one. Wavenumbers are with the slab held still, so by the reduced mass the stretch of a bond to one of its atoms is too low, by up to about half where that atom is much the lighter. Reactants and products are each at their lowest found, and apart, from runs that aren't among those timed here. Atoms count as bonded within 1.22 times the sum of their covalent radii plus 0.1 Å, and hollows of different stacking aren't told apart.", "search": "The learned potential PET-MAD began 18 scans and 40 guesses with the bonds half made, and refined the lowest, which it also tried at 24 other places. Another learned potential climbed from 32 copies of the lowest tops. DFT tried 3 of the lowest paths, and a lower one may exist. Moves between sites and conformers are taken to be faster than the step. One calculator jumped between all these structures, which is the likely cause of any warning on its trajectory's energy.", "known_errors": ["Against 15 barriers of small molecules on Ru, Rh, Ir and NiAl, derived from measurements (three are those of functionals that match molecular beams, one of them RPBE), the mean absolute error was 0.41 eV (46% of the mean size) in rev-vdW-DF2, 0.50 (55%) in r²SCAN+rVV10, 0.35 (39%) in optB88-vdW and 0.16 (18%) in RPBE. On average rev-vdW-DF2 put the 7 from the gas 0.56 eV (77%) too low, the 5 splittings on the surface 0.29 eV (31%) too low and the 3 recombinations 0.28 eV (22%) too high. In rev-vdW-DF2, 29 differences between them of over 0.2 eV (0.87 on average) were 58% off, and 86% had the right sign. So rev-vdW-DF2 missed our pass mark (0.2 eV and 25%, with differences under 50% off and 85% right in sign). RPBE met it. Trends between faces are barely tested. No measured case had a halogen, a precursor or a large ligand, or was on Mo or a silicide.", "A random 162 steps were searched again on PET-MAD alone, about three times as hard and from another seed. In rev-vdW-DF2 its top was over 0.1 eV lower (about 14% of a typical barrier) in 24, and that much higher in 11. Only 10 of the lower ones were converged saddles that lead to the products, and those were at most 0.5 eV lower.", "As a test of the program alone, VASP made r²SCAN+rVV10 single points on the same structures for 1099 steps of smaller fragments without spin. Its barriers differed from our DFT code's by a mean 0.004 eV (0.6% of their mean size), and by at most 0.03."], "outcome": "The top is a saddle that was converged on DFT's forces, with a negative curvature along its mode. DFT relaxations from its two sides gave the structures before and after it. Those could stop at 0.05 eV/Å, so either may be a shelf and no true minimum. The C–Si distance is already 2.72 Å in the minimum before this saddle, which is past what counts as a bond. ", "top_above_the_reactants_eV": {"rev-vdW-DF2": 0.7, "r²SCAN+rVV10": 0.87, "optB88-vdW": 0.69, "RPBE": 0.83, "range": "0.18 eV, 23% of their mean size (0.18 eV without RPBE)"}, "reaction_energy_eV": {"rev-vdW-DF2": 0.1, "r²SCAN+rVV10": 0.13, "optB88-vdW": 0.13, "RPBE": 0.16, "range": "0.06 eV, 46% of their mean size (0.03 eV without RPBE)", "signs": "agree"}, "rates": {"about": "By transition-state theory, at kT/h over the highest in free energy of the top and the two sides, with no tunnelling, diffusion or count of equivalent paths. Where two fragments meet, a constant is per site, and is to be multiplied by both coverages. The adsorbate's atoms vibrate harmonically on a rigid slab, with imaginary modes and those under 50 cm⁻¹ raised to that, which understates the entropy of what is loosely bound.", "°C": [200, 300, 400], "forward": {"rev-vdW-DF2_zero_point_change_to_the_top_eV": -0.04, "rev-vdW-DF2_prefactor_over_the_top_at_300_°C_per_s": "1.0e+13", "log10_rate_constant_per_s": {"rev-vdW-DF2": [5.9, 7.2, 8.1], "r²SCAN+rVV10": [4.2, 5.8, 6.9], "optB88-vdW": [6.0, 7.3, 8.2], "RPBE": [4.6, 6.1, 7.2], "range": [1.8, 1.5, 1.3], "range_without_RPBE": [1.8, 1.5, 1.3]}}, "backward": {"rev-vdW-DF2_zero_point_change_to_the_top_eV": -0.01, "rev-vdW-DF2_prefactor_over_the_top_at_300_°C_per_s": "1.4e+12", "log10_rate_constant_per_s": {"rev-vdW-DF2": [5.8, 6.9, 7.7], "r²SCAN+rVV10": [4.4, 5.7, 6.7], "optB88-vdW": [6.3, 7.3, 8.0], "RPBE": [5.2, 6.4, 7.3], "range": [1.9, 1.6, 1.3], "range_without_RPBE": [1.9, 1.6, 1.3]}}}, "in_rev-vdW-DF2": {"apart": {"SiICH2CHCH2*": "C to 1 Ni (×2); Si to 3 Ni and 2 Si; I to 1 Ni", "CH2CHCH2*": "C to 1 Ni (×3)", "SiI*": "Si to 3 Ni and 1 Si; I to 2 Ni"}, "along_the_path": {"before": {"eV_against_the_top_on_the_structures_mesh": -0.01, "parting_C6–Si9_Å": 2.72, "bonded": "C to 1 Ni (×3); Si to 2 Ni and 1 Si; I to 2 Ni"}, "top": {"eV_against_the_top_on_the_structures_mesh": 0.0, "parting_C6–Si9_Å": 2.86, "bonded": "C to 1 Ni (×3); Si to 2 Ni and 1 Si; I to 2 Ni"}, "after": {"eV_against_the_top_on_the_structures_mesh": -0.47, "parting_C6–Si9_Å": 3.35, "bonded": "C to 1 Ni (×3); Si to 4 Ni and 1 Si; I to 2 Ni"}}, "at_the_top": {"bonds_to_the_slab_Å": {"C1–Ni(s)": [2.04], "C4–Ni(s)": [2.21], "C6–Ni(s)": [2.07], "Si9–Ni(s)": [2.24, 2.29], "Si9–Si(s)": [2.56], "I10–Ni(s)": [2.6, 2.61]}, "own_bonds_Å": {"C1–C4": 1.4, "C4–C6": 1.47, "Si9–I10": 3.0}, "bader_charge_e": -0.07, "bader_charges_e": {"C1": -0.14, "C4": -0.07, "C6": -0.16, "Si9": 0.43, "I10": -0.26}, "work_function_eV": {"clean": 4.95, "with_it": 4.61}, "d_band_centre_of_the_bonded_atoms_when_clean_eV": -1.45, "largest_move_of_a_slab_atom_Å": 0.47, "wavenumbers_cm-1": "22 54 87 91 106 119 134 170 272 291 355 392 480 646 698 842 901 929 982 1021 1197 1219 1354 1406 1467 2919 3002 3019 3025 3107", "structure_Å": "C1 0.00 0.00 2.12; H2 0.63 0.82 2.47; H3 0.34 -1.01 2.38; C4 -1.36 0.23 1.87; H5 -2.02 -0.65 1.82; C6 -2.03 1.53 1.97; H7 -1.39 2.25 2.50; H8 -3.00 1.45 2.47; Si9 -2.28 4.30 1.29; I10 -4.36 6.31 2.08; Ni(s) -0.08 -0.05 0.09; Ni(s) -2.60 2.33 0.15; Si(s) -3.17 4.64 -1.09; Ni(s) -0.97 4.32 -0.54; Ni(s) -3.57 6.80 -0.36; Ni(s) -5.27 4.94 0.08"}}, "doubts": ["Some of these results are doubtful; see the notes after them."], "notes_on_the_results": {"doubts": ["SiI* is 0.16 eV higher in rev-vdW-DF2 in the lowest pose found with no bond past the usual limit.", "On a rigid slab the saddle has no imaginary mode, so its lowest one is left out of the rates."]}, "run_times": ["a search for a fragment's poses with the learned potential PET-MAD (82 atoms): 774 s on 16 vCPUs (Intel Xeon).", "a search for a step's saddles with the learned potential PET-MAD (82 atoms): 1,317 s on 16 vCPUs (AMD EPYC).", "rev-vdW-DF2 search for a saddle and its ends in our DFT code, with the learned potential PET-MAD choosing the steps, 3 runs (82 atoms): 191 to 570 s each on 16 vCPUs (AMD EPYC).", "rev-vdW-DF2 relaxation of a slab in our DFT code (72 atoms): 23 s on 16 vCPUs (AMD EPYC).", "rev-vdW-DF2 single point on a slab in our DFT code, with a search for lower electronic states, 3 runs (72 to 82 atoms): 21 to 345 s each on 16 vCPUs (AMD EPYC).", "r²SCAN+rVV10 single point on a slab in our DFT code, with a search for lower electronic states, 2 runs (72 to 82 atoms): 89 to 121 s each on 16 vCPUs (AMD EPYC).", "optB88-vdW single point on a slab in our DFT code, with a search for lower electronic states, 2 runs (72 to 82 atoms): 32 to 51 s each on 16 vCPUs (AMD EPYC).", "RPBE single point on a slab in our DFT code, with a search for lower electronic states, 2 runs (72 to 82 atoms): 26 to 32 s each on 16 vCPUs (AMD EPYC).", "searches for saddles and their ends with a learned potential, and not DFT (82 atoms): 9 s on one shared H100.", "rev-vdW-DF2 force constants of an adsorbate by finite differences in our DFT code, 2 runs (82 atoms): 355 to 1,174 s each on 16 vCPUs (AMD EPYC, Intel Xeon)."]}